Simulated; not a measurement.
{"formula": "Sr3Ag2Zn9", "space_group": "Immm", "property": "vacancy", "of": {"defect": "Ag vacancy", "ends_as": "Zn on Ag's site, 4.7 Å from a vacancy of Zn", "charge": 0}, "method": {"name": "r²SCAN supercell, relaxed in a fixed cell", "program": "dft", "known_error": "In 25 pure metals the vacancy's energy was 0.3 eV from the measured one on average and up to 1.1 eV off; no alloy or metallic compound was checked, and of magnetic compounds only two oxides, whose O vacancies were 0.3 and 0.9 eV too high."}, "notes": ["It is in a supercell of 56 atoms that repeats every 10.2 Å.", "In the compound the chemical potential of Ag is at most its element's, and wherever it is lower, the vacancy costs less by as much."], "structure": {"cell": {"a": 4.511, "b": 9.176, "c": 13.663}, "sites": [["Sr", "2a", 0, 0, 0], ["Sr", "4i", 0, 0, 0.2974], ["Ag", "4h", 0, 0.1985, 0.5], ["Zn", "2d", 0.5, 0, 0.5], ["Zn", "8l", 0, 0.2877, 0.1283], ["Zn", "8l", 0, 0.3522, 0.333]], "relaxed_in": "r²SCAN", "starting_structure": "a calculated one from the Alexandria database"}, "values": {"formation_energy_with_its_atom_put_in_its_element_eV": 0.77, "the_same_with_no_atom_moved_eV": 1.2, "element_as": "fcc Ag (space group Fm-3m)", "change_of_net_moment_muB": 0.0}, "ground_state": {"method": "r²SCAN", "program": "dft", "energy_above_hull_meV_per_atom": 49, "magnetic_order": "none"}, "notes_on_the_results": {"notes": ["Relaxing moves the nearest atoms: 8 Zn by between 0.07 Å inwards and 0.05 Å outwards. One Zn atom moves into the empty site and leaves its own, so the defect is an antisite, 4.7 Å from a vacancy of Zn. The distances that shorten by 0.4 Å or more, to under 3.6 Å, are 1 Sr–Zn from 5.41 to 3.29 Å, 1 Zn–Zn from 5.67 to 2.62 Å, 1 Zn–Zn from 6.94 to 2.65 Å, 1 Sr–Zn from 6.77 to 3.60 Å, 1 Sr–Zn from 8.13 to 3.60 Å, 1 Zn–Zn from 3.90 to 2.83 Å and 4 more, which may include new bonds.", "A learned potential (PET-OMat) gave DFT its first guess, and found no other low minimum by pushing the atoms around this vacancy. The potential also relaxed nearby atoms of other elements into the empty site. Only its lowest result was a further starting structure for DFT, with one Zn moved in from 4.7 Å away, though the nearest Zn lies at 2.7 Å. That led to the lowest form. A form with the site still empty could persist behind a barrier, which wasn't calculated. Such a search can miss a still lower form. Also relaxed: the same site from its first guess, 0.33 eV higher (its largest move is Sr's 0.17 Å)."]}, "run_times": {"this_property": ["The learned potential PET-OMat, relaxations of a supercell with a vacancy (55 atoms, 1 defect position): 26 s on 16 vCPUs (Intel Xeon).", "r²SCAN relaxation in a fixed cell (55 atoms, 18 k-points, 5 steps): 50 s on 16 vCPUs (AMD EPYC).", "r²SCAN single point, 5 runs: from 24 s (55 atoms, 18 k-points) to 3.9 min (55 atoms, 147 k-points) on 16 vCPUs (AMD EPYC), summing to 6.9 min.", "r²SCAN single point (14 atoms, 72 k-points): 30 s on 4 vCPUs (Intel Xeon).", "r²SCAN relaxation in a fixed cell, 2 runs (18 k-points, 4 steps): 3.9 min (55 atoms) and 4.2 min (56 atoms) on 16 vCPUs (Intel Xeon).", "r²SCAN single point (55 atoms, 18 k-points, spin-polarised): 17 min on 4 vCPUs (Intel Xeon).", "r²SCAN single point, 2 runs (55 atoms): 2.9 min (18 k-points, spin-polarised) and 8.0 min (147 k-points) on 16 vCPUs (Intel Xeon).", "Together these used 8.4 vCPU-hours.", "Its runs, timed or not, include those on the perfect crystal, but not any shared ones behind its element's energy.", "Besides those, the learned potential PET-OMat, relaxations with an atom of another element moved into the empty site: 11 min on 16 vCPUs (AMD EPYC), for 64 vacancies at once."]}}